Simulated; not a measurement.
{"film": "Al3Sc", "face": "Al₃Sc(111)", "precursor": "ScCp3", "co_reactants": ["AlI3", "H2"], "abbreviations": {"CpH": "cyclopentadiene, C5H6", "Cp": "cyclopentadienyl, C5H5"}, "about": "A calculated cycle of thermal atomic layer deposition (ALD), in growth on one face of the film itself, so it says nothing of nucleation on another material. Its values are calculated, and use a measurement only where they say so. The precursor and the process may never have been tried, and volatility wasn't calculated. * marks an adsorbed species, (g) a gas and (s) a solid. Formulas show which atoms are joined, and no multiple bonds.", "caveat": "In rev-vdW-DF2's tests of this slab with Cl, CO and an adatom, a finer k-mesh than the energies' moved an energy of adsorption by up to 0.03 eV (2.3%), a wider cell (where the site was the same) by 0.04 eV (2.8%), and more held layers by 0.11 eV (7.6%), where the percentages are of those energies' mean size.", "series": ["Thermal ALD on Al₃Sc(111) with AlI3 and then H2, in which the metal's precursor changes", "Thermal ALD on Al₃Sc(111) from ScCp3, in which the co-reactant changes", "Thermal ALD from ScCp3 and AlI3 and then H2, in which the film or its face changes"], "conditions": "ScCp3 at 10 Pa for 2 s, then AlI3 at 100 Pa for 10 s, then H2 at 100 Pa for 10 s, each followed by 5 s in vacuum. Single AlI3 units are in equilibrium with larger molecules, which are taken to land as such units with no barrier.", "method": {"slab": "The slab was cut from the crystal at rev-vdW-DF2's lattice (a = 4.094 Å), and is 7.3 Å thick, with its lowest 50% of atoms held and Al and Sc outermost. In rev-vdW-DF2 it had the lowest surface energy of 9 endings of 5 low-index faces that aren't polar, each in its smallest cell, at chemical potentials midway between those of the film's equilibria with its two neighbouring solids.", "dft": "Plane-wave PAW DFT in our DFT code. Each adsorbed fragment and each step was calculated alone on a slab about 11 to 14 Å wide. Learned potentials proposed poses and paths, and rev-vdW-DF2 gave the structures and the adsorbates' harmonic vibrations. r²SCAN+rVV10, optB88-vdW and RPBE are single points on those. optB88-vdW is close kin to rev-vdW-DF2, so their agreement shows little. RPBE has no dispersion, and can leave a molecule unbound on those structures, which acts as a false barrier to its landing, so its kinetics means little for bulky precursors.", "network": "The steps were listed by rule: the loss of each ligand, the scissions of small fragments, chosen transfers of H and of ligands, and the ways to volatile products. A step outside that list may be faster. A metal complex or silane that any of our cycles doses is taken only in the pose in which it lands, even where a step makes it on the face. Some have a form that is lower by 0.2 to about 2 eV, so such a step can be far too slow. A larger ligand breaks down only by the one or two routes that a rough search with the learned potential PET-MAD found easiest, and takes H in one order. That choice matters: for one Ru precursor, adding other cycles' carbon fragments cut the growth 7 to 600 times, and the precursor's own deposition thousands of times. The co-reactant by itself runs on all this cycle's steps, which depend on the precursor's ligands, so its own deposit, and whether growth counts as self-limited, can differ greatly between cycles on one face.", "rates": "Harmonic transition-state theory, on the adsorbates' own modes less a saddle's lowest, with those under 50 cm⁻¹ raised to that, and ideal gases with their full entropy. There's no tunnelling, and equivalent paths count once. Diffusion and a molecule's landing in its adsorbed state are assumed to have no barrier. An atom joins or leaves a solid, with no barrier, as a bare adatom. On a flat face a lone one usually lies well above the solid, so the last ligand may leave more easily at a real step or island. A metal atom can also do so with one of the face's O, as at a kink, and in a further run with one halogen. Either can give etching, which may or may not be real. Where DFT's layers of a compound film's own elements, or of Al or Zn, gather into islands, atoms also pass straight between those and the solids, which can speed etching as well as growth, though a step's values are a lone adatom's. Other atoms first have to leave theirs.", "simulation": "Our own mean-field rate equations, with 15 sites a nm² and nothing fitted to measurements, ran from the clean face for up to 100 cycles. Residues can go on building up for thousands, so even a growth that isn't marked as still changing may later fall, or stop. By-products never return, one with a metal, Si or B but no C or H leaves no faster than its vapour pressure in that functional allows (where it isn't also a reactant, and the calculated solids and 100 Pa of O2 can make it up; RPBE's is often many powers of ten above the others', and can give false etching), and the face keeps its structure. In a cycle, residues stay on top and block the face, and a solid that their chemical potentials favour is only noted. The precursor was also run by itself, on the steps that all its cycles on this face share, and once more with its metal's carbides, nitrides, oxides and phosphides free to grow and one atomic layer of the film within reach. Any carbon of its own can also become graphite, with no barrier, in a third such run, and in no other. In those three its own O, and its N except on a nitride, are crowded as its other fragments are. No other solid has a surface of its own, so the model can miss the growth of an oxide that ends a real window. The cycles ended sooner only where they repeated exactly, or were very slow to integrate. Any others are marked as still changing if their deposit varied by over 5% plus 0.005 atoms a nm² in the last 30, unless they swing. A swing's mean can depend on the time steps. The metal and each calculated compound of the film's two elements can grow, with no barrier to nucleation or to mixing, though a bare metal atom reaches a compound only through its pure solid, and one atomic layer of the earlier film can react in each cycle, or in the whole of a reactant's run by itself. Many windows rest on that depth. Bare foreign adatoms that are under 1e-20 a site name no solid, unless the face also holds islands of them, or bare carbon chains.", "crowding": "A fragment's binding weakens as in DFT's layers of it, or of one with the same two or more atoms other than H, and steeply beyond the densest, which a small cell can make too sharp for a large ligand. Any other, and NH3, is raised by the layer's spreading pressure times its van der Waals footprint, and if it's volatile by at most its binding. Any attraction in DFT's layers is left out, unless single atoms gather into islands. A gas with a calculated vapour pressure counts as volatile above 1e-4 Pa, a sharp switch that can itself start or stop the growth. Only this cycle's own layers lend their curves, so another cycle on this face may crowd the same fragment differently. A molecule that may lie on top of the layer takes almost no room, so one that evaporates slowly can pile up past a layer. A metal complex's saddle is raised as its reactants are, and any other by the mean of its two sides. There are no hydrogen bonds between unlike species, so NH3 and H2O are hindered too much. In 5678 of our rev-vdW-DF2 calculations of a fragment or a saddle in a layer of another, made after this rule was chosen, the mean rise was 0.52 eV, and 0.80 eV by this rule, whose mean error was 0.50 eV (77% of the rises' mean size). 40% of those layers were of O, CO, Cl or F, and 75% on pure metals. A full layer can jam, since a step's products need their whole size in it, which can give a false lack of growth. Growth can be very sensitive to those sizes: making one residue 7% smaller cut one cycle's a hundredfold, and giving fragments that differ only in H their own sizes, in place of one, moved some onsets by over 200 K, in several functionals alike. The model also assumes that H crowds only H, that bare metal atoms crowd only each other, that a co-reactant's own O, N, halogen, Si, B, Al or Zn species crowd only each other (but for O beside a halide or oxide precursor), and that all the rest crowd each other. In DFT's layers those groups do crowd each other. The assumption stands in for a real layer's defects and for reactions on top of it, so the groups' amounts can add up to more than a real face holds. One further run has a single group. Where a layer was calculated in two cells, and its lone fragment binds more strongly in the wider one than in the narrower, that gain is left out, as is any smaller repulsion."}, "checks_against_measurements": ["This model missed our pass mark against published processes (70% of each outcome right, and temperatures within 50 K, better than guessing their median and 75% in order). So did an earlier version, whose cases guided its changes. It ran at its own doses, on flat faces, and is fitted to no case, but wasn't built blind to any. Growth counted, self-limited or not, at any temperature that the paper tried, unless one foreign solid stayed favoured. The figures are rev-vdW-DF2's. Its new cases are too few for a pass. Of 6 processes that grew the metal, it grew it in 3, but all of those are just old cases with one more dose. In 6 that grew an oxide or a nitride, it grew no metal, but nothing else either. For 7 precursors, its temperatures of decomposition were a mean 219 K from the published ones (42% of the absolute temperature; +162 K with its sign), or 120 K (23%; +40 K) if their carbon can become graphite, against 85 K for guessing their median. Many of the published ones are only upper bounds, and one is disputed. On the old cases, which are no test of the changes, it grew the metal in 19 of the 24 that did (RPBE in 4, and rev-vdW-DF2 in 2 if every adsorbate crowds every other), and wrongly in 3 of the 11 that didn't. It was off by 78 K (16%; +58 K) in 18 lowest reported temperatures of growth, against 47 K for guessing, and by 267 K (50%; +255 K) in 8 of decomposition, or 126 K (24%; +37 K) with graphite, against 86 K. Temperatures outside 50 to 650 °C count as those ends, and without graphite 9 of the 15 precursors didn't decompose below 650 °C. Most of the processes that grew the metal burn the ligands of Ru, Rh or Ir, and none confirms the model's growth from a chloride, or of a silicide or an aluminide.", "Against the tabulated enthalpies of 26 whole reactions of 12 precursors (halides, carbonyls and RuO₄), for each molecule of precursor, the mean absolute error was 1.57 eV (47% of the mean size) in rev-vdW-DF2, 1.59 (47%) in r²SCAN+rVV10, 1.94 (57%) in optB88-vdW and 1.76 (52%) in RPBE. Every one was too far uphill in every method, so the methods' spread doesn't show this error. VASP repeated three of them in all but RPBE, and was a further 0.05 to 0.36 eV uphill (2% to 13% of the error). In rev-vdW-DF2, 93 differences between them of over 0.3 eV (5.1 on average) were 15% off, and 95% had the right sign. So rev-vdW-DF2 missed our pass mark (0.5 eV and 15%). For 3 that burn two precursors' ligands, the mean absolute error was 5.53 eV (8.9% of the mean size) in rev-vdW-DF2, 4.46 (7.1%) in r²SCAN+rVV10, 5.67 (9.1%) in optB88-vdW and 4.88 (7.8%) in RPBE. So rev-vdW-DF2 missed our pass mark (the same).", "Against 15 barriers of small molecules on Ru, Rh, Ir and NiAl, derived from measurements (three are those of functionals that match molecular beams, one of them RPBE), the mean absolute error was 0.41 eV (46% of the mean size) in rev-vdW-DF2, 0.50 (55%) in r²SCAN+rVV10, 0.35 (39%) in optB88-vdW and 0.16 (18%) in RPBE. On average rev-vdW-DF2 put the 7 from the gas 0.56 eV (77%) too low, the 5 splittings on the surface 0.29 eV (31%) too low and the 3 recombinations 0.28 eV (22%) too high. In rev-vdW-DF2, 29 differences between them of over 0.2 eV (0.87 on average) were 58% off, and 86% had the right sign. So rev-vdW-DF2 missed our pass mark (0.2 eV and 25%, with differences under 50% off and 85% right in sign). RPBE met it. Trends between faces are barely tested. No measured case had a halogen, a precursor or a large ligand, or was on Mo or a silicide.", "Against 9 binding energies of H, O and small molecules on Ru, Rh and Ir, derived from measurements, the mean absolute error was 0.33 eV (29% of the mean size) in rev-vdW-DF2, 0.49 (43%) in r²SCAN+rVV10, 0.33 (29%) in optB88-vdW and 0.29 (25%) in RPBE. In rev-vdW-DF2, all of them were too strong. RPBE's error is mostly that of NH₃ and two alkanes, which it binds too weakly or not at all. In rev-vdW-DF2, 7 differences between them of over 0.2 eV (0.61 on average) were 25% off, and 100% had the right sign. So rev-vdW-DF2 missed our pass mark (0.2 eV and 25%, with differences under 50% off and 85% right in sign). Trends between faces are barely tested. No measured case had a halogen, a precursor or a large ligand, or was on Mo or a compound."], "this_network": {"fragments": 71, "steps": {"with a saddle": 85, "with no saddle on their lowest proposed path": 4, "with an estimated top": 3, "dropped, since a fragment of theirs falls apart by itself": 1}, "layers": 11}, "how_steps_are_given": "Each functional's list is the reaction energy and the barrier (electronic, in eV), and log10 of the rate constant per second at 200, 300 and 400 °C. All are for the bare face, and count from reactants that lie apart, so crowding changes them. A rate is the constant times each reactant's coverage, and a landing's is for one site at its dose's pressure. The bonds and the prefactor are rev-vdW-DF2's, and the prefactor goes with the electronic barrier at 300 °C. The lists of fastest steps rank only scissions, chosen transfers and desorption, and not additions or most other reverse steps, which may be faster.", "cycle": {"simulation": "rev-vdW-DF2's at 400 °C", "outcome": "etching, with solid C favoured; a dose converts or removes nearly all of the main solid within reach, so the amounts may depend on that assumed depth", "route": "A closed route for one unit of film, which doesn't run at any useful rate. It's pieced together from the commonest steps in any of that simulation's cycles, with a preference for taking up a co-reactant and for ordinary by-products.", "net": {"reaction": "ScCp3(g) + 3/2 [AlI3]2(g) + 6 H2(g) → Al3Sc(s) + 3 CpH(g) + 9 HI(g)", "electronic energy, and free energy at 200, 300 and 400 °C with each gas at 1 bar, in eV": {"rev-vdW-DF2": [11.05, 8.06, 7.48, 6.91], "r²SCAN+rVV10": [11.89, 8.9, 8.31, 7.75], "optB88-vdW": [11.89, 8.9, 8.32, 7.75], "RPBE": [9.65, 6.66, 6.07, 5.51]}, "agreement": "The functionals agree on the sign at 300 °C, where they differ by up to 2.25 eV, or 30% of its mean size.", "by_other_methods": {"about": "Enthalpy at 298 K, partly from measurement. The gases and the solid's free atoms are in each method, in Gaussians, with rev-vdW-DF2's vibrations. The atoms condense by their elements' measured enthalpies of sublimation (CRC Handbook, 2000), and a compound forms from its elements in rev-vdW-DF2. It has no spin–orbit coupling, whose lowering of a heavy atom would put deposition further downhill. No rate or simulation uses it. Against the tabulated enthalpies of 12 reductions of gaseous halides and oxides by H₂, the mean absolute error was 0.46 eV (20% of the mean size) in ωB97M-V, 0.55 (23%) in ωB97M(2) and 0.35 (15%) in CCSD(T). So ωB97M-V missed our pass mark (0.5 eV and 15%). On the 26 reactions by which the slabs' methods were checked, the mean absolute error was 0.72 eV (21% of the mean size) in ωB97M-V, 0.85 (25%) in ωB97M(2) and 0.32 (9.4%) in CCSD(T). On the 3 that burn ligands, the mean absolute error was 1.68 eV (2.7% of the mean size) in ωB97M-V, 1.68 (2.7%) in ωB97M(2) and 0.32 (2.1%) in CCSD(T) (on the 1 that gave a value). No scored case had Rh or Ir.", "enthalpy_at_25_°C_eV": {"CCSD(T)": 11.86, "ωB97M-V": 11.45, "ωB97M(2)": 11.86}}}, "doses": [{"dose": "ScCp3", "sum": "2 Al3Sc(s) + ScCp3(g) → 3 ScAl2(s) + 3 cyclo[CCCHCHCH]* + 3 H2(g)", "steps": [{"step": "ScCp3(g) → ScCp3*", "rev-vdW-DF2": [-1.47, 0.0, 3.7, 3.7, 3.6], "r²SCAN+rVV10": [-1.48, 0.0, 3.7, 3.7, 3.6], "optB88-vdW": [-1.51, 0.0, 3.7, 3.7, 3.6], "RPBE": [-0.22, 0.0, 0.9, 0.6, 0.5]}, {"step": "ScCp3* → ScCp2* + (Cp)*", "note": "Its lowest proposed path had no saddle. Any further barrier is the height of a pose on that path over the lowest one.", "rev-vdW-DF2": [-0.88, 0.22, 10.3, 10.7, 11.0], "r²SCAN+rVV10": [-0.83, 0.27, 9.9, 10.4, 10.7], "optB88-vdW": [-0.79, 0.2, 10.6, 10.9, 11.2], "RPBE": [-0.26, 0.48, 7.6, 8.5, 9.1], "log10_prefactor": 12.7}, {"step": "ScCp2* → Sc(cyclo[CCHCHCHCH])(Cp)* + H*", "times": "2", "rev-vdW-DF2": [-0.42, 0.83, 5.8, 7.0, 7.9], "r²SCAN+rVV10": [-0.52, 0.81, 5.9, 7.1, 8.0], "optB88-vdW": [-0.43, 0.87, 5.3, 6.6, 7.6], "RPBE": [-0.29, 0.93, 4.6, 6.1, 7.1], "bonds_at_the_saddle": "C–H 1.35 Å", "log10_prefactor": 14.3}, {"step": "Sc(cyclo[CCHCHCHCH])(Cp)* → Sc(Cp)* + cyclo[CCHCHCHCH]*", "times": "2", "note": "Its top is the highest of several saddles.", "rev-vdW-DF2": [0.46, 1.02, 1.9, 3.8, 5.1], "r²SCAN+rVV10": [0.5, 1.13, 0.7, 2.8, 4.3], "optB88-vdW": [0.48, 1.04, 1.7, 3.7, 5.0], "RPBE": [0.36, 0.98, 2.3, 4.2, 5.4], "bonds_at_the_saddle": "Sc–C 3.39 Å", "log10_prefactor": 12.8}, {"step": "Sc(Cp)* → Sc(cyclo[CCHCHCHCH])* + H*", "rev-vdW-DF2": [0.12, 1.15, 2.2, 4.0, 5.3], "r²SCAN+rVV10": [0.14, 1.26, 1.0, 3.0, 4.5], "optB88-vdW": [0.14, 1.18, 1.8, 3.7, 5.1], "RPBE": [0.51, 1.38, -0.2, 2.0, 3.6], "bonds_at_the_saddle": "C–H 1.72 Å", "log10_prefactor": 14.1}, {"step": "Sc(Cp)* + (Cp)* → ScCp2*", "rev-vdW-DF2": [0.07, 0.64, 5.6, 6.8, 7.6], "r²SCAN+rVV10": [0.07, 0.73, 4.6, 6.0, 7.0], "optB88-vdW": [0.05, 0.63, 5.8, 6.9, 7.7], "RPBE": [0.24, 0.69, 5.1, 6.4, 7.3], "bonds_at_the_saddle": "Sc–C 4.16 Å", "log10_prefactor": 12.4}, {"step": "Sc(cyclo[CCHCHCHCH])* → Sc* + cyclo[CCHCHCHCH]*", "note": "Its top is the highest of several saddles.", "rev-vdW-DF2": [1.2, 1.77, -6.0, -2.7, -0.4], "r²SCAN+rVV10": [1.34, 2.02, -8.7, -4.9, -2.3], "optB88-vdW": [1.21, 1.75, -5.8, -2.5, -0.2], "RPBE": [1.36, 1.96, -8.1, -4.4, -1.8], "bonds_at_the_saddle": "Sc–C 3.63 Å", "log10_prefactor": 12.8}, {"step": "cyclo[CCHCHCHCH]* → cyclo[CCCHCHCH]* + H*", "times": "3", "rev-vdW-DF2": [-0.12, 1.28, 0.8, 3.0, 4.5], "r²SCAN+rVV10": [-0.16, 1.32, 0.5, 2.7, 4.2], "optB88-vdW": [-0.16, 1.3, 0.7, 2.8, 4.3], "RPBE": [0.02, 1.38, -0.2, 2.1, 3.8], "bonds_at_the_saddle": "C–H 1.64 Å", "log10_prefactor": 14.3}, {"step": "2 H* → H2*", "times": "3", "note": "Its top is the highest of several saddles.", "rev-vdW-DF2": [0.59, 1.05, 2.3, 4.3, 5.6], "r²SCAN+rVV10": [0.71, 1.14, 1.3, 3.5, 4.9], "optB88-vdW": [0.6, 1.1, 1.8, 3.8, 5.2], "RPBE": [0.52, 2.5, 4.4, 5.8], "bonds_at_the_saddle": "H–H 1.01 Å", "log10_prefactor": 13.5}, {"step": "H2* → H2(g)", "times": "3", "rev-vdW-DF2": [0.28, 0.28, 11.8, 12.1, 12.3], "r²SCAN+rVV10": [0.3, 0.3, 11.5, 11.9, 12.2], "optB88-vdW": [0.27, 0.27, 11.9, 12.2, 12.4], "RPBE": [0.09, 0.09, 13.0, 13.1, 13.1], "log10_prefactor": 14.6}, {"step": "Sc* → Sc(s)", "reaction_energy_eV": {"rev-vdW-DF2": -0.43, "r²SCAN+rVV10": -0.4, "optB88-vdW": -0.45, "RPBE": -0.41}}, {"step": "Al3Sc(s) → ScAl2(s) + Al*", "times": "2", "reaction_energy_eV": {"rev-vdW-DF2": 0.48, "r²SCAN+rVV10": 0.39, "optB88-vdW": 0.41, "RPBE": 0.42}}, {"step": "1/2 Sc(s) + Al* → 1/2 ScAl2(s)", "times": "2", "reaction_energy_eV": {"rev-vdW-DF2": -0.8, "r²SCAN+rVV10": -0.86, "optB88-vdW": -0.74, "RPBE": -0.82}}]}, {"dose": "AlI3", "sum": "3 ScAl2(s) + 3/2 [AlI3]2(g) → 3 Al3Sc(s) + 9 I*", "steps": [{"step": "[AlI3]2(g) → 2 AlI3*", "times": "3/2", "rev-vdW-DF2": [-4.04, 0.0, 3.1, 1.4, 0.2], "r²SCAN+rVV10": [-3.93, 0.0, 4.0, 2.5, 1.1], "optB88-vdW": [-4.05, 0.0, 3.4, 1.7, 0.4], "RPBE": [-1.91, 0.0, -0.9, -1.9, -2.6]}, {"step": "AlI3* → AlI2* + I*", "times": "3", "rev-vdW-DF2": [-0.07, 0.19, 10.4, 10.7, 11.0], "r²SCAN+rVV10": [-0.09, 0.18, 10.4, 10.8, 11.0], "optB88-vdW": [-0.05, 0.2, 10.3, 10.6, 10.9], "RPBE": [-0.08, 0.14, 10.9, 11.1, 11.3], "bonds_at_the_saddle": "Al–I 3.14 Å", "log10_prefactor": 12.4}, {"step": "AlI2* → AlI* + I*", "times": "3", "rev-vdW-DF2": [-0.18, 0.08, 11.6, 11.7, 11.8], "r²SCAN+rVV10": [-0.33, 0.04, 12.0, 12.1, 12.1], "optB88-vdW": [-0.16, 0.09, 11.5, 11.7, 11.8], "RPBE": [-0.38, 0.0, 13.0, 13.0, 12.9], "bonds_at_the_saddle": "Al–I 3.06 Å", "log10_prefactor": 12.4}, {"step": "AlI* → Al* + I*", "times": "3", "rev-vdW-DF2": [-0.26, 0.03, 12.3, 12.3, 12.3], "r²SCAN+rVV10": [-0.19, 0.21, 10.3, 10.7, 11.0], "optB88-vdW": [-0.24, 0.02, 12.4, 12.4, 12.4], "RPBE": [0.08, 0.33, 9.0, 9.6, 10.0], "bonds_at_the_saddle": "Al–I 3.23 Å", "log10_prefactor": 12.5}, {"step": "ScAl2(s) + Al* → Al3Sc(s)", "times": "3", "reaction_energy_eV": {"rev-vdW-DF2": -0.48, "r²SCAN+rVV10": -0.39, "optB88-vdW": -0.41, "RPBE": -0.42}}]}, {"dose": "H2", "sum": "3 cyclo[CCCHCHCH]* + 9 H2(g) + 9 I* → 3 CpH(g) + 9 HI(g)", "steps": [{"step": "H2(g) → H2*", "times": "9", "rev-vdW-DF2": [-0.28, 0.0, 5.8, 5.7, 5.7], "r²SCAN+rVV10": [-0.3, 0.0, 5.8, 5.7, 5.7], "optB88-vdW": [-0.27, 0.0, 5.8, 5.7, 5.7], "RPBE": [-0.09, 0.0, 4.9, 5.0, 5.1]}, {"step": "H2* → 2 H*", "times": "9", "note": "Its top is the highest of several saddles.", "rev-vdW-DF2": [-0.59, 0.46, 8.2, 8.9, 9.3], "r²SCAN+rVV10": [-0.71, 0.43, 8.6, 9.2, 9.6], "optB88-vdW": [-0.6, 0.5, 7.8, 8.5, 9.1], "RPBE": [-0.52, 0.52, 7.7, 8.4, 8.9], "bonds_at_the_saddle": "H–H 1.01 Å", "log10_prefactor": 12.9}, {"step": "cyclo[CCCHCHCH]* + H* → cyclo[CCHCHCHCH]*", "times": "3", "rev-vdW-DF2": [0.12, 1.4, -1.3, 1.3, 3.1], "r²SCAN+rVV10": [0.16, 1.47, -2.1, 0.6, 2.5], "optB88-vdW": [0.16, 1.46, -1.9, 0.8, 2.7], "RPBE": [-0.02, 1.35, -0.8, 1.7, 3.4], "bonds_at_the_saddle": "C–H 1.64 Å", "log10_prefactor": 13.6}, {"step": "H* + I* → HI*", "times": "9", "rev-vdW-DF2": [1.83, 1.94, -6.6, -3.0, -0.5], "r²SCAN+rVV10": [1.99, 2.08, -8.1, -4.2, -1.5], "optB88-vdW": [1.85, 1.96, -6.9, -3.2, -0.6], "RPBE": [1.68, 1.77, -4.9, -1.6, 0.8], "bonds_at_the_saddle": "I–H 1.65 Å", "log10_prefactor": 14.0}, {"step": "HI* → HI(g)", "times": "9", "rev-vdW-DF2": [0.53, 0.53, 9.3, 10.1, 10.7], "r²SCAN+rVV10": [0.53, 0.53, 9.4, 10.2, 10.8], "optB88-vdW": [0.56, 0.56, 9.0, 9.9, 10.5], "RPBE": [0.1, 0.1, 13.0, 13.1, 13.1], "log10_prefactor": 14.8}, {"step": "ScCp2* → Sc(Cp)* + (Cp)*", "times": "3", "rev-vdW-DF2": [-0.07, 0.57, 6.9, 8.0, 8.7], "r²SCAN+rVV10": [-0.07, 0.66, 5.9, 7.2, 8.1], "optB88-vdW": [-0.05, 0.58, 6.8, 7.9, 8.7], "RPBE": [-0.24, 0.45, 8.2, 9.0, 9.6], "bonds_at_the_saddle": "Sc–C 4.16 Å", "log10_prefactor": 13.0}, {"step": "Sc(Cp)* + cyclo[CCHCHCHCH]* → Sc(cyclo[CCHCHCHCH])(Cp)*", "times": "3", "note": "Its top is the highest of several saddles.", "rev-vdW-DF2": [-0.46, 0.56, 6.6, 7.6, 8.4], "r²SCAN+rVV10": [-0.5, 0.63, 5.8, 7.0, 7.8], "optB88-vdW": [-0.48, 0.56, 6.6, 7.6, 8.4], "RPBE": [-0.36, 0.62, 5.9, 7.1, 7.9], "bonds_at_the_saddle": "Sc–C 3.39 Å", "log10_prefactor": 12.5}, {"step": "Sc(cyclo[CCHCHCHCH])(Cp)* + H* → ScCp2*", "times": "3", "rev-vdW-DF2": [0.42, 1.24, 0.2, 2.5, 4.1], "r²SCAN+rVV10": [0.52, 1.33, -0.6, 1.8, 3.5], "optB88-vdW": [0.43, 1.29, -0.3, 2.1, 3.7], "RPBE": [0.29, 1.22, 0.5, 2.7, 4.3], "bonds_at_the_saddle": "C–H 1.35 Å", "log10_prefactor": 13.5}, {"step": "(Cp)* + H* → CpH*", "times": "3", "rev-vdW-DF2": [0.85, 1.19, 0.2, 2.4, 3.9], "r²SCAN+rVV10": [0.86, 1.19, 0.2, 2.4, 3.9], "optB88-vdW": [0.89, 1.27, -0.6, 1.7, 3.3], "RPBE": [0.85, 1.27, -0.6, 1.7, 3.3], "bonds_at_the_saddle": "C–H 1.44 Å", "log10_prefactor": 12.8}, {"step": "CpH* → CpH(g)", "times": "3", "rev-vdW-DF2": [1.23, 1.23, 5.1, 7.3, 8.8], "r²SCAN+rVV10": [1.31, 1.31, 4.3, 6.6, 8.2], "optB88-vdW": [1.2, 1.2, 5.5, 7.6, 9.0], "RPBE": [0.12, 0.12, 13.0, 13.1, 13.1], "log10_prefactor": 18.2}]}]}, "competing_reactions": {"fastest_steps_of_each_reactant_and_ligand": {"ScCp3*": [{"step": "ScCp3* → ScCp2* + (Cp)*", "values": "as above"}, {"step": "ScCp3* → Sc(cyclo[CCHCHCHCH])Cp2* + H*", "rev-vdW-DF2": [-0.98, 4.0, 5.6, 6.8], "r²SCAN+rVV10": [-0.93, 1.09, 3.3, 5.1, 6.3], "optB88-vdW": [-0.93, 1.02, 4.1, 5.7, 6.8], "RPBE": [-0.02, 1.16, 2.7, 4.5, 5.8], "bonds_at_the_saddle": "C–H 1.72 Å", "log10_prefactor": 14.7}, {"step": "ScCp3* → ScCp3(g)", "rev-vdW-DF2": [1.47, 1.47, 2.5, 5.1, 6.9], "r²SCAN+rVV10": [1.48, 1.48, 2.5, 5.1, 6.9], "optB88-vdW": [1.51, 1.51, 2.1, 4.8, 6.6], "RPBE": [0.22, 0.22, 13.0, 13.1, 13.1], "log10_prefactor": 18.1}], "AlI3*": [{"step": "AlI3* → AlI2* + I*", "values": "as above"}, {"step": "AlI3* → AlI3(g)", "rev-vdW-DF2": [2.52, 2.52, -9.4, -4.9, -1.7], "r²SCAN+rVV10": [2.53, 2.53, -9.5, -5.0, -1.8], "optB88-vdW": [2.54, 2.54, -9.6, -5.0, -1.9], "RPBE": [1.27, 1.27, 4.0, 6.1, 7.6], "log10_prefactor": 17.3}], "H2*": [{"step": "H2* → H2(g)", "values": "as above"}, {"step": "H2* → 2 H*", "values": "as above"}], "(Cp)*": [{"step": "(Cp)* → cyclo[CCHCHCHCH]* + H*", "rev-vdW-DF2": [0.12, 1.62, -2.6, 0.1, 2.0], "r²SCAN+rVV10": [0.05, 1.63, -2.7, 0.0, 1.9], "optB88-vdW": [0.1, 1.68, -3.2, -0.4, 1.6], "RPBE": [0.31, 1.75, -4.0, -1.0, 1.0], "bonds_at_the_saddle": "C–H 1.67 Å", "log10_prefactor": 14.3}]}, "the_precursor_alone": {"about": "One dose and purge of the precursor on the clean face at 400 °C, in rev-vdW-DF2's simulation.", "gases_given_off_less_taken_up_per_nm2": {"H2(g)": 2.5, "ScCp3(g)": -1.4, "C2H2(g)": 0.078, "CpH(g)": 0.058, "AlCp(g)": 0.011}, "left_on_each_nm2": {"cyclo[CCCHCHCH]*": 1.1, "Sc(cyclo[CCHCHCHCH])(Cp)*": 1.1, "C2*": 0.7, "Al*": 0.4, "Sc(cyclo[CCHCHCHCH])*": 0.33, "C*": 0.065}, "one_of_its_routes": "ScCp3(g) → Sc(cyclo[CCHCHCHCH])(Cp)* + cyclo[CCCHCHCH]* + 3/2 H2(g)", "steps": [{"step": "ScCp3(g) → ScCp3*", "values": "as above"}, {"step": "ScCp3* → ScCp2* + (Cp)*", "values": "as above"}, {"step": "ScCp2* → Sc(cyclo[CCHCHCHCH])(Cp)* + H*", "times": "2", "values": "as above"}, {"step": "Sc(cyclo[CCHCHCHCH])(Cp)* → Sc(Cp)* + cyclo[CCHCHCHCH]*", "values": "as above"}, {"step": "Sc(Cp)* + (Cp)* → ScCp2*", "values": "as above"}, {"step": "cyclo[CCHCHCHCH]* → cyclo[CCCHCHCH]* + H*", "values": "as above"}, {"step": "2 H* → H2*", "times": "3/2", "values": "as above"}, {"step": "H2* → H2(g)", "times": "3/2", "values": "as above"}]}, "by_thermodynamics": {"about": "Each reactant's most favourable overall reaction by itself or with the film, whatever its rate, among the calculated solids and this network's gases, by rev-vdW-DF2's free energy at 300 °C.", "ScCp3": {"reaction": "33/5 Al3Sc(s) + ScCp3(g) → 99/20 Al4C3(s) + 1/20 Sc2C3(s) + 15/2 ScH2(s)", "electronic energy, and free energy at 200, 300 and 400 °C with each gas at 1 bar, in eV": {"rev-vdW-DF2": [-9.76, -9.31, -8.86, -8.41], "r²SCAN+rVV10": [-11.68, -11.23, -10.77, -10.33], "optB88-vdW": [-12.72, -12.27, -11.81, -11.37], "RPBE": [-2.11, -1.65, -1.2, -0.75]}, "agreement": "The functionals agree on the sign at 300 °C, where they differ by up to 10.61 eV, or 130% of its mean size."}, "AlI3": {"reaction": "Al3Sc(s) + AlI3(g) → ScI3(s) + 4 Al(s)", "electronic energy, and free energy at 200, 300 and 400 °C with each gas at 1 bar, in eV": {"rev-vdW-DF2": [-1.68, -0.82, -0.65, -0.49], "r²SCAN+rVV10": [-2.0, -1.14, -0.98, -0.82], "optB88-vdW": [-1.82, -0.96, -0.79, -0.63], "RPBE": [-0.49, 0.37, 0.53, 0.69]}, "agreement": "The functionals disagree on the sign at 300 °C, where they differ by up to 1.51 eV, or 205% of its mean size."}, "H2": "none"}, "decomposition_in_the_gas": {"method": "Single points in Gaussian bases in our DFT code, on PBE0-D3(BJ) structures, for the single steps that a search with the learned potential OrbMol-v2 found likeliest. Saddles have transition-state theory's rates, and bonds that break without one a ceiling, from rejoining at every collision. The rates are for 10 Pa of the vapour in 100 Pa of N2, and are forward ones alone, so less is lost where the products rejoin. Surfaces, chains and routes of several steps aren't counted, and can be far faster. Against 5 measured rates of silanes' and aluminium alkyls' eliminations at high pressure, the rates were off by a mean factor of 18.1 in ωB97M-V, 19.8 in PBE0-D3(BJ) and 86.0 in r²SCAN-D4. As free-energy barriers, in ωB97M-V, 8 differences between them of over 0.2 eV (0.68 on average) were 29% off, and 100% had the right sign. So ωB97M-V missed our pass mark (tenfold, with differences under 50% off and 85% right in sign). No transition metal's rate was checked, nor the slowing at low pressure. These rates aren't in the simulation.", "ScCp3": {"fastest_at_400_°C": "ScCp3 → ScCp2 + Cp", "log10 of a ceiling on the calculated channels' forward rate per second at 200, 300 and 400 °C": {"ωB97M-V": [-10.7, -5.1, -1.2], "PBE0-D3(BJ)": [-9.8, -4.4, -0.6], "r²SCAN-D4": [-10.0, -4.6, -0.7], "ωB97M(2)": [-13.1, -7.1, -2.9], "CCSD(T)": [-12.9, -6.9, -2.7]}}, "AlI3": {"fastest_at_400_°C": "AlI3 → AlI2 + I", "log10 of a ceiling on the calculated channels' forward rate per second at 200, 300 and 400 °C": {"ωB97M-V": [-21.0, -15.3, -11.3], "PBE0-D3(BJ)": [-20.9, -15.2, -11.2], "r²SCAN-D4": [-20.4, -14.8, -10.9], "ωB97M(2)": [-22.0, -16.1, -12.0], "CCSD(T)": [-21.9, -16.1, -12.0]}, "notes_on_the_results": {"doubts": ["The splitting of Al2I6 isn't counted as decomposition. In ωB97M-V, 14.1% of the formula units in 10 Pa are single AlI3 at 100 °C, and 100% at 400 °C. The total lacks their reactions with each other, and the oligomers' own channels."]}}, "H2": {"fastest_at_400_°C": "H2 → 2 H", "log10 of a ceiling on the calculated channels' forward rate per second at 200, 300 and 400 °C": {"ωB97M-V": [-39.8, -31.6, -25.8], "PBE0-D3(BJ)": [-38.0, -30.1, -24.5], "r²SCAN-D4": [-39.4, -31.3, -25.6], "ωB97M(2)": [-39.8, -31.6, -25.8], "CCSD(T)": [-40.2, -31.9, -26.1]}}}}, "simulated_growth": {"about": "Simulated every 25 °C. Growth is the metal's atoms a nm² in the last cycle, and counts from 0.15. It's unlimited, as in chemical vapour deposition, if it's over 30 or if a dose of the precursor by itself still deposits over a quarter as much after 200 to 1,900 s of it, on the shared steps, which lack any traps or routes that this cycle's add. That deposit may then still be changing, by tenfold or more. What one reactant deposits otherwise is named at about that share, and etching is a net loss of the metal. Such rates assume an endless supply of gas. Self-limited growth needn't be saturated, since the cycle may clear the residues that stop a reactant by itself. A window is where growth is self-limited, the metal's share of the deposit is within 9 at.% of the film's, the precursor doesn't go on depositing with its residues, and no foreign solid is named. One is named only if it's favoured at the end of every dose (in unlimited growth, of the precursor's), among the elements and the incomplete set of compounds, nearly all binary, that were calculated. The face also has to hold over one atom a nm² of each of its foreign elements, even if only in whole ligands, so a solid may be favoured within a window too. Of several, the one that gains most for each of its atoms is named, though another may be more stable. All four functionals put every checked deposition from a halide, a carbonyl or RuO4 too far uphill, by about half of its enthalpy's mean size, so a lack of growth, or etching, may be false even where they agree.", "doubt": "As the precursor lands, a ligand already lets go of much of its hold on the metal, so its binding includes that, and its first barriers aren't those of the whole molecule. Whether a search finds such a form is partly chance, and can make similar precursors' binding differ by over 2 eV. The precursor's carbon has no sink in the model's main runs, so any that stays shuts the face, and limits the growth by assumption. A lack of deposition by the precursor alone, or a window's upper end, is therefore no sign that it's stable. In the other limit, if its carbon can also become graphite with no barrier, which may be too easy, the precursor alone first goes on depositing at 350 °C in rev-vdW-DF2. Only bare C atoms and chains become graphite, so any other fragments can jam the face, and delay that by over 100 K. ScI3 leaves as fast as its vapour pressure in the model allows at 250 to 300 °C in rev-vdW-DF2; 300 to 375 °C in optB88-vdW. That rate is an upper bound, and the pressure can be several powers of ten off, so any etching, onset or end of growth there is unsure. In rev-vdW-DF2 at 325 to 400 °C a dose converts or removes nearly all of the main solid in the one layer within reach, so with a deeper reach it might go on.", "rev-vdW-DF2": {"outcomes": {"50 to 150 °C": "no growth of Al3Sc, with solid ScI3 favoured", "175 to 250 °C": "no growth of Al3Sc, with solid C favoured", "275 to 300 °C": "etching, with solid C favoured", "325 to 650 °C": "etching, with solid C favoured; a dose converts or removes nearly all of the main solid within reach, so the amounts may depend on that assumed depth"}, "°C": [100, 150, 200, 250, 300, 350, 400], "Sc in a cycle": [0, 0, 0, -0.045, -1.3, -3.8, -3.8], "Al in a cycle": [0, 0, -0.011, -0.14, -3.9, -11, -11], "Sc from the precursor alone, with no sink for its carbon": [0, 0, 0, 0, 0, 0, 0], "Sc from the precursor alone, if its residues can form solids, and its carbon graphite, with no barrier": [0, 0, 0, 0, 0.022, 0.41, 2.9], "still_changing_in_the_last_cycle": "225 °C", "C left in broken ligands by its first dose": [6.8, 7.0, 12, 14, 14, 14, 14], "at_250_°C_where_the_cycles_give_no_growth": {"left_on_each_nm2": {"ScI3*": 2.2, "Sc(cyclo[CCHCHCHCH])(Cp)*": 1.8, "cyclo[CCCHCHCH]*": 0.29, "Al*": 0.27}}}, "r²SCAN+rVV10": {"outcomes": {"50 to 175 °C": "no growth of Al3Sc, with solid ScI3 favoured", "200 to 350 °C": "no growth of Al3Sc, with solid C favoured", "375 to 425 °C": "etching, with solid C favoured", "450 to 650 °C": "etching, with solid C favoured; a dose converts or removes nearly all of the main solid within reach, so the amounts may depend on that assumed depth"}, "°C": [100, 150, 200, 250, 300, 350, 400], "Sc in a cycle": [0, 0, 0, 0, -0.0087, -0.046, -0.51], "Al in a cycle": [0, 0, 0, 0, -0.026, -0.14, -1.5], "Sc from the precursor alone, with no sink for its carbon": [0, 0, 0, 0, 0, 0, 0], "Sc from the precursor alone, if its residues can form solids, and its carbon graphite, with no barrier": [0, 0, 0, 0, 0, 0.0075, 0.12], "C left in broken ligands by its first dose": [7.7, 7.9, 10, 13, 13, 13, 13], "at_350_°C_where_the_cycles_give_no_growth": {"left_on_each_nm2": {"Al*": 5.0, "Sc(cyclo[CCHCHCHCH])*": 3.4, "I*": 3.2, "C*": 0.27}}}, "optB88-vdW": {"outcomes": {"50 to 175 °C": "no growth of Al3Sc, with solid ScI3 favoured", "200 °C": "no growth of Al3Sc, with solid C favoured", "225 °C": "no growth of Al3Sc, with solid Sc2C3 favoured", "250 to 300 °C": "no growth of Al3Sc, with solid Sc4C3 favoured", "325 °C": "etching, with solid Sc4C3 favoured", "350 °C": "etching, with solid Sc2C3 favoured; a dose converts or removes nearly all of the main solid within reach, so the amounts may depend on that assumed depth", "375 to 650 °C": "etching, with solid C favoured; a dose converts or removes nearly all of the main solid within reach, so the amounts may depend on that assumed depth"}, "°C": [100, 150, 200, 250, 300, 350, 400], "Sc in a cycle": [0, 0, -0.016, -0.0066, -0.045, -1.7, -3.8], "Al in a cycle": [0, -0.0094, -0.048, -0.029, -0.16, -5.2, -11], "Sc from the precursor alone, with no sink for its carbon": [0, 0, 0, 0, 0, 0, 0], "Sc from the precursor alone, if its residues can form solids, and its carbon graphite, with no barrier": [0, 0, 0, 0, 0.045, 0.64, 4.2], "still_changing_in_the_last_cycle": "150 and 225 to 275 °C", "C left in broken ligands by its first dose": [6.8, 7.1, 12, 14, 14, 14, 14], "at_300_°C_where_the_cycles_give_no_growth": {"left_on_each_nm2": {"ScI3*": 2.2, "Sc(cyclo[CCHCHCHCH])*": 2.0, "C2*": 0.74, "Sc(cyclo[CCHCHCHCH])(Cp)*": 0.51}}}, "RPBE": {"outcomes": {"50 to 75 °C": "no growth of Al3Sc, with solid ScH2 favoured", "100 to 200 °C": "no growth of Al3Sc", "225 to 250 °C": "etching", "275 to 350 °C": "etching, with solid C favoured; a dose converts or removes nearly all of the main solid within reach, so the amounts may depend on that assumed depth", "375 to 650 °C": "etching; a dose converts or removes nearly all of the main solid within reach, so the amounts may depend on that assumed depth"}, "°C": [100, 150, 200, 250, 300, 350, 400], "Sc in a cycle": [-0.038, 0, -0.067, -1.4, -3.8, -3.8, -3.8], "Al in a cycle": [-0.12, -0.013, -0.2, -4.2, -11, -11, -11], "Sc from the precursor alone, with no sink for its carbon": [0, 0, 0, 0, 0, 0, 0], "Sc from the precursor alone, if its residues can form solids, and its carbon graphite, with no barrier": [0, 0, 0, 0, 0, 0, 0.018], "still_changing_in_the_last_cycle": "50 °C", "C left in broken ligands by its first dose": [0, 0, 0, 0.0051, 0.014, 0.026, 0.041], "at_200_°C_where_the_cycles_give_no_growth": {"left_on_each_nm2": {"I*": 1.7, "Al*": 0.55, "Sc(Cp)*": 0.084}}}, "rev-vdW-DF2, if every adsorbate crowds every other": {"50 to 175 °C": "no growth of Al3Sc, with solid ScI3 favoured", "200 to 250 °C": "no growth of Al3Sc, with solid C favoured", "275 °C": "no growth of Al3Sc, with solid Sc2C3 favoured", "300 to 325 °C": "etching, with solid C favoured", "350 to 650 °C": "etching, with solid C favoured; a dose converts or removes nearly all of the main solid within reach, so the amounts may depend on that assumed depth"}, "rev-vdW-DF2, if a metal atom can join or leave the film with one halogen, as at a kink": {"50 to 125 °C": "no growth of Al3Sc, with solid ScI3 favoured", "150 °C": "no growth of Al3Sc, with solid Al4C3 favoured", "175 to 250 °C": "no growth of Al3Sc, with solid C favoured", "275 to 300 °C": "etching, with solid C favoured", "325 to 650 °C": "etching, with solid C favoured; a dose converts or removes nearly all of the main solid within reach, so the amounts may depend on that assumed depth"}}, "one_simulated_cycle": {"about": "Cycle 7 of rev-vdW-DF2's simulation at 400 °C, on each nm². Only the largest amounts are given.", "doses": [{"dose": "ScCp3", "gases_given_off_less_taken_up": {"H2(g)": 1.4, "ScCp3(g)": -0.25, "C2H2(g)": 0.071, "AlCp(g)": 0.042, "AlI(g)": 0.012, "CpH(g)": 0.0067}, "left_after_its_purge": {"C2*": 6.4, "Al*": 2.8, "ScI3*": 1.2, "I*": 0.25, "C*": 0.23, "cyclo[CCCHCHCH]*": 0.14}, "change_in_solids": {"Al3Sc(s)": -0.99, "ScAl2(s)": 0.034}}, {"dose": "AlI3", "gases_given_off_less_taken_up": {"AlI(g)": 25, "AlI3(g)": -14, "ScI3(g)": 4.0, "I2(g)": 0.72, "I(g)": 0.099, "AlHI2(g)": 0.023, "H2(g)": 0.02}, "left_after_its_purge": {"C2*": 6.5, "I*": 6.2, "C*": 0.2, "cyclo[CCCHCHCH]*": 0.13}, "change_in_solids": {"Al3Sc(s)": -2.8, "ScAl2(s)": -0.034}}, {"dose": "H2", "gases_given_off_less_taken_up": {"H2(g)": -3.1, "HI(g)": 2.4, "CpH(g)": 0.5, "C2H4(g)": 0.3, "C2H2(g)": 0.12, "CH4(g)": 0.0073}, "left_after_its_purge": {"C2*": 4.4, "I*": 3.7, "C*": 2.0}, "change_in_solids": {}}]}, "simulated_window_up_to_400_°C": {"rev-vdW-DF2": "none", "r²SCAN+rVV10": "none", "optB88-vdW": "none", "RPBE": "none", "agreement": "No functional has one.", "rev-vdW-DF2, if every adsorbate crowds every other": "none", "rev-vdW-DF2, if a metal atom can join or leave the film with one halogen, as at a kink": "none"}}